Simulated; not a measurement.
{"material": "amorphous Zn₀.₉Hf₀.₁O₀.₆₇N₀.₂₉ on Si", "family": "amorphous insulators on silicon, germanium and other cubic channels", "design": {"channel": "Si", "host": "Zn", "guest": "Hf", "share": 0.1, "nitrogen": 0.3}, "what": "one periodic stack of amorphous Zn₀.₉Hf₀.₁O₀.₆₇N₀.₂₉ and Si(001), with two interfaces", "formula": "Hf8Zn73N28O63Si88", "method": "A stack is periodic, with two abrupt interfaces on Si(001), and has no native oxide, interlayer, hydrogen or fixed charge. The insulator has just enough extra anions to take the electrons of the faces' cut bonds. The insulator was melted and quenched between the faces by the learned potential PET-MAD, with every mass set to 25 u, under restraints that keep the channel whole, its back bonds free of anions, the anions apart and the film unpolarised. Then r²SCAN relaxed it for up to about eight steps at one k-point, with the channel's inner planes held, and lined up the two sides by the potentials at their atoms. The insulator's edges are medians over 6 cells of the glass alone, which PET-MAD quenched and r²SCAN relaxed. They are from PBE0 with 1/ε∞ of exact exchange, in one snapshot of PET-MAD's zero-point and 300 K vibrations. The channel's edges are HSE06's at r²SCAN's lattice, with the valence edge raised as spin–orbit coupling raises r²SCAN's. The code is our DFT code, but for the channel's lattice and spin–orbit shift and the glass's ε∞, which are VASP's.", "check_against_measurements": {"summary": "This method failed its check, against internal photoemission from one group on 12 channels and photoemission from seven groups on silicon. Between channels, a change in the insulator's conduction edge over the channel's valence edge was 0.68 eV off (root mean square), where 0.5 was allowed and predicting no change gives 0.70. A change of insulator was 0.69 eV off for electrons, against 0.64, and 0.87 for holes, against 0.92. Without silica, both were about twice as far off as predicting no change. Against internal photoemission, the conduction edges of insulators other than silica lay 0.5 eV too low on silicon, on average, and 0.5 eV too high on germanium. Barriers for holes were 0.7 eV too high on average, and Al₂O₃'s and HfO₂'s on silicon 0.9 to 2.3 eV too high. Nine of the alloy channels weren't compared, SiGe among them. The channel's gap, which the barrier for electrons subtracts, is unchecked, as are the density, the permittivity and the bonds.", "properties": {}}, "caveats": ["The potential feels no long-range field, and it sets where the ions near the interface end up, and so the interface's dipole. Melting eight pairs again in r²SCAN moved their mean barriers by up to 0.7 eV, and the standard errors leave that out.", "A stack has a gap if r²SCAN gives it over 0.3 eV at its one k-point. The others are averaged in, and the mean is unsound if they are the majority.", "By our own rule, a cell is partly crystallised if its cations' strongest Bragg peak is over half a perfect crystal's. Glassy ones have 0.15 to 0.4 of it, and some lie between.", "The hybrid's gaps of these glasses can miss those of real films by about 2 eV either way. Silica's is 9.9 eV against a measured 8.9 (Afanas'ev and Stesmans, 2000)."], "this_stack": {"electron_barrier_ev": null, "hole_barrier_ev": null, "r2scan_gap_at_one_k_point_ev": 0.143}, "mean_of_all_stacks": {"electron_barrier_ev": null, "hole_barrier_ev": null, "percent_with_a_gap": 0.0}, "partly_crystallised": false, "strongest_bragg_peak_of_the_cations": 0.195, "mean_atom_of_the_channel_faces": {"bonds_to_insulator_anions": 2.0, "bonds_to_insulator_cations": 0.062, "bonds_along_the_face": 0.0, "share_with_under_four_bonds": 0.0}, "largest_force_left_ev_angstrom": 0.051, "quench_ps": 15.9, "structure_from_learned_potential": {"lattice_angstrom": [[10.88, 0.0, 0.0], [0.0, 10.88, 0.0], [0.0, 0.0, 34.675]], "sites_fractional": [["Si", 0.025, 0.0135, 0.3928], ["Si", 0.2282, 0.2276, 0.3906], ["Si", 0.0193, 0.512, 0.3944], ["Si", 0.2332, 0.7103, 0.3933], ["Si", 0.5081, 0.0263, 0.3857], ["Si", 0.7309, 0.2146, 0.4019], ["Si", 0.5193, 0.5277, 0.3931], ["Si", 0.7336, 0.7304, 0.396], ["Si", 0.1164, 0.3699, 0.3526], ["Si", 0.3688, 0.1306, 0.3472], ["Si", 0.1279, 0.8644, 0.3554], ["Si", 0.3784, 0.6237, 0.3509], ["Si", 0.6352, 0.3728, 0.3594], ["Si", 0.8709, 0.1192, 0.3562], ["Si", 0.6268, 0.8732, 0.3546], ["Si", 0.8782, 0.626, 0.3557], ["Si", 0.9923, 0.2448, 0.3144], ["Si", 0.2457, 0.9935, 0.3135], ["Si", 0.9983, 0.7501, 0.3147], ["Si", 0.2479, 0.4953, 0.3142], ["Si", 0.5055, 0.2587, 0.3147], ["Si", 0.7503, 0.9977, 0.3148], ["Si", 0.5016, 0.7529, 0.3136], ["Si", 0.7516, 0.4995, 0.3162], ["Si", 0.125, 0.125, 0.2745], ["Si", 0.375, 0.375, 0.2745], ["Si", 0.125, 0.625, 0.2745], ["Si", 0.375, 0.875, 0.2745], ["Si", 0.625, 0.125, 0.2745], ["Si", 0.875, 0.375, 0.2745], ["Si", 0.625, 0.625, 0.2745], ["Si", 0.875, 0.875, 0.2745], ["Si", 0.0, 0.0, 0.2353], ["Si", 0.25, 0.25, 0.2353], ["Si", 0.0, 0.5, 0.2353], ["Si", 0.25, 0.75, 0.2353], ["Si", 0.5, 0.0, 0.2353], ["Si", 0.75, 0.25, 0.2353], ["Si", 0.5, 0.5, 0.2353], ["Si", 0.75, 0.75, 0.2353], ["Si", 0.125, 0.375, 0.1961], ["Si", 0.375, 0.125, 0.1961], ["Si", 0.125, 0.875, 0.1961], ["Si", 0.375, 0.625, 0.1961], ["Si", 0.625, 0.375, 0.1961], ["Si", 0.875, 0.125, 0.1961], ["Si", 0.625, 0.875, 0.1961], ["Si", 0.875, 0.625, 0.1961], ["Si", 0.0, 0.25, 0.1569], ["Si", 0.25, 0.0, 0.1569], ["Si", 0.0, 0.75, 0.1569], ["Si", 0.25, 0.5, 0.1569], ["Si", 0.5, 0.25, 0.1569], ["Si", 0.75, 0.0, 0.1569], ["Si", 0.5, 0.75, 0.1569], ["Si", 0.75, 0.5, 0.1569], ["Si", 0.125, 0.125, 0.1177], ["Si", 0.375, 0.375, 0.1177], ["Si", 0.125, 0.625, 0.1177], ["Si", 0.375, 0.875, 0.1177], ["Si", 0.625, 0.125, 0.1177], ["Si", 0.875, 0.375, 0.1177], ["Si", 0.625, 0.625, 0.1177], ["Si", 0.875, 0.875, 0.1177], ["Si", 0.0002, 0.0001, 0.0773], ["Si", 0.249, 0.2514, 0.0771], ["Si", 0.999, 0.5017, 0.0789], ["Si", 0.2492, 0.7519, 0.077], ["Si", 0.5005, 0.0005, 0.078], ["Si", 0.7458, 0.2527, 0.0801], ["Si", 0.4959, 0.5025, 0.0768], ["Si", 0.7493, 0.7516, 0.0768], ["Si", 0.1134, 0.3712, 0.0389], ["Si", 0.3825, 0.1318, 0.038], ["Si", 0.1295, 0.8821, 0.0361], ["Si", 0.3689, 0.6242, 0.0358], ["Si", 0.6257, 0.3761, 0.0396], ["Si", 0.8671, 0.1273, 0.0418], ["Si", 0.6201, 0.8737, 0.0369], ["Si", 0.8831, 0.6315, 0.0385], ["Si", 0.9634, 0.2647, 0.9995], ["Si", 0.2777, 0.9938, 0.9974], ["Si", 0.0265, 0.7373, 0.996], ["Si", 0.2171, 0.5117, 0.9991], ["Si", 0.5303, 0.2341, 0.9967], ["Si", 0.7315, 0.021, 0.001], ["Si", 0.4722, 0.7733, 0.9962], ["Si", 0.772, 0.484, 0.0037], ["O", 0.2486, 0.0638, 0.8487], ["Zn", 0.5809, 0.1575, 0.8286], ["O", 0.2857, 0.6787, 0.5276], ["O", 0.3265, 0.591, 0.6849], ["Zn", 0.3124, 0.995, 0.9042], ["Zn", 0.5106, 0.6053, 0.4773], ["O", 0.8457, 0.3566, 0.8232], ["O", 0.4623, 0.7448, 0.7594], ["Zn", 0.4804, 0.3021, 0.5193], ["N", 0.5274, 0.7734, 0.4927], ["O", 0.0806, 0.5645, 0.5688], ["Zn", 0.9829, 0.9956, 0.951], ["N", 0.1699, 0.8204, 0.8067], ["Zn", 0.6958, 0.6886, 0.5884], ["Hf", 0.1448, 0.4509, 0.6157], ["O", 0.0181, 0.2189, 0.4999], ["Hf", 0.626, 0.6156, 0.92], ["O", 0.9515, 0.9119, 0.7365], ["Zn", 0.3214, 0.1403, 0.5764], ["Zn", 0.1816, 0.2745, 0.4823], ["Zn", 0.7369, 0.3159, 0.8716], ["O", 0.3098, 0.2369, 0.524], ["Zn", 0.9314, 0.7777, 0.6961], ["Hf", 0.1608, 0.4441, 0.9065], ["O", 0.034, 0.7299, 0.493], ["Zn", 0.0448, 0.2125, 0.5569], ["Zn", 0.5661, 0.8768, 0.8884], ["Zn", 0.2922, 0.0969, 0.7152], ["N", 0.7058, 0.7701, 0.895], ["Zn", 0.863, 0.9394, 0.7853], ["Zn", 0.9912, 0.8119, 0.6022], ["O", 0.701, 0.5612, 0.9699], ["N", 0.0133, 0.1697, 0.6737], ["N", 0.1515, 0.0992, 0.5825], ["Zn", 0.428, 0.861, 0.4552], ["O", 0.7094, 0.5325, 0.7454], ["O", 0.0053, 0.0462, 0.8948], ["Zn", 0.8406, 0.4525, 0.7149], ["Hf", 0.3697, 0.398, 0.6976], ["Zn", 0.6966, 0.3949, 0.7833], ["Zn", 0.8002, 0.958, 0.5519], ["Zn", 0.0724, 0.6785, 0.8283], ["N", 0.7907, 0.221, 0.4477], ["Zn", 0.4553, 0.6288, 0.6448], ["O", 0.95, 0.4676, 0.4338], ["N", 0.2553, 0.4309, 0.9586], ["N", 0.1593, 0.3287, 0.8131], ["Zn", 0.3484, 0.0804, 0.499], ["O", 0.1218, 0.623, 0.9837], ["N", 0.9892, 0.8069, 0.9527], ["O", 0.7787, 0.0757, 0.5925], ["Zn", 0.5381, 0.5779, 0.7673], ["O", 0.4151, 0.9879, 0.4202], ["Zn", 0.2988, 0.2395, 0.9526], ["O", 0.4484, 0.5057, 0.4348], ["O", 0.295, 0.9217, 0.4972], ["O", 0.3683, 0.8789, 0.9864], ["O", 0.3471, 0.5849, 0.8211], ["Zn", 0.679, 0.4498, 0.635], ["Zn", 0.2041, 0.7723, 0.4812], ["Zn", 0.6845, 0.1458, 0.4892], ["N", 0.7315, 0.4754, 0.8936], ["Zn", 0.2758, 0.4475, 0.787], ["O", 0.0765, 0.5464, 0.6579], ["O", 0.6756, 0.2201, 0.7777], ["O", 0.7441, 0.5156, 0.5859], ["O", 0.8004, 0.9742, 0.9621], ["O", 0.525, 0.4823, 0.5195], ["O", 0.4772, 0.8069, 0.6687], ["O", 0.8655, 0.4716, 0.5124], ["Zn", 0.8495, 0.4206, 0.9301], ["O", 0.2308, 0.2716, 0.8984], ["O", 0.4173, 0.4553, 0.751], ["O", 0.8117, 0.8163, 0.5874], ["Zn", 0.821, 0.817, 0.9335], ["Zn", 0.4318, 0.1486, 0.655], ["N", 0.0064, 0.339, 0.5954], ["N", 0.9385, 0.3383, 0.7498], ["Zn", 0.3671, 0.7496, 0.7119], ["O", 0.6255, 0.6283, 0.4061], ["O", 0.1833, 0.7735, 0.7132], ["N", 0.4528, 0.557, 0.8971], ["O", 0.8017, 0.3863, 0.6656], ["Zn", 0.0609, 0.204, 0.9103], ["Zn", 0.6344, 0.1667, 0.5838], ["O", 0.4823, 0.0129, 0.9051], ["Zn", 0.6111, 0.8973, 0.6811], ["O", 0.6573, 0.2621, 0.5359], ["O", 0.9159, 0.5956, 0.813], ["Zn", 0.1412, 0.1211, 0.6379], ["Hf", 0.0074, 0.4286, 0.7963], ["O", 0.4591, 0.806, 0.8455], ["Zn", 0.6743, 0.8564, 0.4833], ["N", 0.287, 0.2828, 0.433], ["Zn", 0.3324, 0.0293, 0.7978], ["O", 0.0155, 0.1727, 0.9654], ["Zn", 0.8567, 0.0896, 0.861], ["N", 0.4824, 0.2731, 0.9509], ["O", 0.2942, 0.7582, 0.4336], ["Hf", 0.3367, 0.6839, 0.8696], ["Zn", 0.9162, 0.0982, 0.4709], ["Zn", 0.1066, 0.1665, 0.7923], ["N", 0.5918, 0.1448, 0.4037], ["O", 0.7798, 0.7823, 0.4373], ["O", 0.9841, 0.9709, 0.4359], ["Zn", 0.0051, 0.5565, 0.4813], ["N", 0.1557, 0.607, 0.8783], ["O", 0.9394, 0.6265, 0.7215], ["Zn", 0.9305, 0.0381, 0.6985], ["Zn", 0.4167, 0.3569, 0.61], ["Zn", 0.9195, 0.4679, 0.5677], ["N", 0.2804, 0.0167, 0.6633], ["N", 0.7438, 0.8145, 0.7949], ["O", 0.5222, 0.6785, 0.5956], ["Zn", 0.0598, 0.2814, 0.7133], ["Zn", 0.1094, 0.7286, 0.5501], ["O", 0.1265, 0.5592, 0.7716], ["O", 0.1634, 0.4595, 0.4854], ["O", 0.2222, 0.8478, 0.8892], ["Zn", 0.9165, 0.844, 0.4703], ["Zn", 0.488, 0.4586, 0.8489], ["Zn", 0.0793, 0.7364, 0.9099], ["Zn", 0.1478, 0.9, 0.6711], ["O", 0.9711, 0.8113, 0.8624], ["Zn", 0.1699, 0.9308, 0.5713], ["N", 0.4719, 0.1885, 0.6026], ["Zn", 0.4368, 0.5857, 0.5576], ["Zn", 0.4517, 0.2081, 0.4347], ["O", 0.2687, 0.3433, 0.6455], ["Zn", 0.8288, 0.9696, 0.6332], ["O", 0.745, 0.9869, 0.683], ["O", 0.2485, 0.0647, 0.9559], ["O", 0.9985, 0.3726, 0.9042], ["N", 0.2047, 0.0598, 0.7597], ["O", 0.5202, 0.729, 0.9548], ["Zn", 0.8093, 0.6675, 0.7679], ["Zn", 0.8854, 0.3451, 0.4728], ["Zn", 0.2874, 0.2462, 0.8449], ["O", 0.3541, 0.9123, 0.578], ["Zn", 0.3779, 0.9081, 0.631], ["O", 0.5064, 0.0328, 0.7914], ["Zn", 0.221, 0.505, 0.5337], ["O", 0.3126, 0.4743, 0.5816], ["Zn", 0.4281, 0.434, 0.9356], ["Hf", 0.1019, 0.9401, 0.849], ["O", 0.5095, 0.4542, 0.6513], ["Zn", 0.8595, 0.2061, 0.7843], ["Zn", 0.5749, 0.1584, 0.9157], ["N", 0.7964, 0.9753, 0.4981], ["Zn", 0.798, 0.7876, 0.8475], ["O", 0.1936, 0.403, 0.7163], ["Zn", 0.9224, 0.2849, 0.6419], ["Zn", 0.4106, 0.8223, 0.5345], ["O", 0.4575, 0.2874, 0.8394], ["Zn", 0.5679, 0.8559, 0.7984], ["N", 0.8671, 0.3769, 0.9824], ["N", 0.1504, 0.5862, 0.4079], ["Zn", 0.6989, 0.4377, 0.5349], ["N", 0.697, 0.1491, 0.873], ["O", 0.5056, 0.1532, 0.4852], ["N", 0.9545, 0.0677, 0.8127], ["O", 0.1258, 0.1218, 0.4011], ["Hf", 0.1307, 0.5847, 0.712], ["Zn", 0.5413, 0.1669, 0.7469], ["O", 0.6302, 0.1237, 0.9858], ["Zn", 0.1226, 0.8982, 0.7571], ["Zn", 0.2634, 0.4692, 0.4359], ["Zn", 0.3187, 0.7438, 0.7915], ["Zn", 0.7821, 0.5361, 0.8443], ["N", 0.4334, 0.2123, 0.7065], ["N", 0.9791, 0.8776, 0.6533], ["O", 0.6182, 0.5203, 0.8163]]}, "structure_after_r2scan": {"lattice_angstrom": [[10.88, 0.0, 0.0], [0.0, 10.88, 0.0], [0.0, 0.0, 34.675]], "sites_fractional": [["Si", 0.029, 0.0133, 0.3932], ["Si", 0.2311, 0.2271, 0.3909], ["Si", 0.0216, 0.5128, 0.3949], ["Si", 0.2376, 0.7107, 0.3941], ["Si", 0.5088, 0.0258, 0.3869], ["Si", 0.7345, 0.2129, 0.4025], ["Si", 0.5215, 0.5276, 0.3938], ["Si", 0.7348, 0.7304, 0.3963], ["Si", 0.119, 0.3701, 0.3527], ["Si", 0.3701, 0.1306, 0.3472], ["Si", 0.1313, 0.8643, 0.3556], ["Si", 0.3803, 0.6226, 0.3511], ["Si", 0.635, 0.3721, 0.3593], ["Si", 0.874, 0.1187, 0.3563], ["Si", 0.627, 0.8726, 0.3549], ["Si", 0.8791, 0.6258, 0.3557], ["Si", 0.994, 0.2454, 0.3147], ["Si", 0.2468, 0.9944, 0.3137], ["Si", 0.9996, 0.7506, 0.3152], ["Si", 0.2488, 0.4958, 0.3145], ["Si", 0.5059, 0.2586, 0.3149], ["Si", 0.7505, 0.9983, 0.3154], ["Si", 0.5021, 0.7525, 0.3139], ["Si", 0.7516, 0.4993, 0.3165], ["Si", 0.125, 0.125, 0.2745], ["Si", 0.375, 0.375, 0.2745], ["Si", 0.125, 0.625, 0.2745], ["Si", 0.375, 0.875, 0.2745], ["Si", 0.625, 0.125, 0.2745], ["Si", 0.875, 0.375, 0.2745], ["Si", 0.625, 0.625, 0.2745], ["Si", 0.875, 0.875, 0.2745], ["Si", 0.0, 0.0, 0.2353], ["Si", 0.25, 0.25, 0.2353], ["Si", 0.0, 0.5, 0.2353], ["Si", 0.25, 0.75, 0.2353], ["Si", 0.5, 0.0, 0.2353], ["Si", 0.75, 0.25, 0.2353], ["Si", 0.5, 0.5, 0.2353], ["Si", 0.75, 0.75, 0.2353], ["Si", 0.125, 0.375, 0.1961], ["Si", 0.375, 0.125, 0.1961], ["Si", 0.125, 0.875, 0.1961], ["Si", 0.375, 0.625, 0.1961], ["Si", 0.625, 0.375, 0.1961], ["Si", 0.875, 0.125, 0.1961], ["Si", 0.625, 0.875, 0.1961], ["Si", 0.875, 0.625, 0.1961], ["Si", 0.0, 0.25, 0.1569], ["Si", 0.25, 0.0, 0.1569], ["Si", 0.0, 0.75, 0.1569], ["Si", 0.25, 0.5, 0.1569], ["Si", 0.5, 0.25, 0.1569], ["Si", 0.75, 0.0, 0.1569], ["Si", 0.5, 0.75, 0.1569], ["Si", 0.75, 0.5, 0.1569], ["Si", 0.125, 0.125, 0.1177], ["Si", 0.375, 0.375, 0.1177], ["Si", 0.125, 0.625, 0.1177], ["Si", 0.375, 0.875, 0.1177], ["Si", 0.625, 0.125, 0.1177], ["Si", 0.875, 0.375, 0.1177], ["Si", 0.625, 0.625, 0.1177], ["Si", 0.875, 0.875, 0.1177], ["Si", 0.0005, 1.0, 0.0778], ["Si", 0.2493, 0.2514, 0.0773], ["Si", 0.9994, 0.5012, 0.079], ["Si", 0.2503, 0.7511, 0.0773], ["Si", 0.5012, 0.9998, 0.0782], ["Si", 0.746, 0.2524, 0.0802], ["Si", 0.4964, 0.502, 0.0772], ["Si", 0.7498, 0.7513, 0.0773], ["Si", 0.1144, 0.3703, 0.0389], ["Si", 0.383, 0.1316, 0.0384], ["Si", 0.13, 0.8822, 0.0368], ["Si", 0.3695, 0.6224, 0.036], ["Si", 0.6259, 0.3767, 0.0398], ["Si", 0.8678, 0.1265, 0.0422], ["Si", 0.6213, 0.8729, 0.0372], ["Si", 0.8831, 0.6321, 0.0389], ["Si", 0.9646, 0.264, 0.0003], ["Si", 0.2795, 0.9915, 0.9983], ["Si", 0.0278, 0.7374, 0.9974], ["Si", 0.2173, 0.5112, 0.9996], ["Si", 0.5311, 0.2331, 0.9977], ["Si", 0.7324, 0.0207, 0.0015], ["Si", 0.4736, 0.7713, 0.9974], ["Si", 0.7733, 0.4842, 0.0044], ["O", 0.2498, 0.0604, 0.8486], ["Zn", 0.5842, 0.1542, 0.8292], ["O", 0.2944, 0.6737, 0.5271], ["O", 0.3318, 0.5862, 0.6845], ["Zn", 0.3134, 0.9926, 0.9047], ["Zn", 0.5126, 0.605, 0.4774], ["O", 0.8487, 0.3548, 0.8228], ["O", 0.4624, 0.741, 0.7604], ["Zn", 0.4873, 0.3007, 0.5194], ["N", 0.5327, 0.7728, 0.4927], ["O", 0.0889, 0.5579, 0.5678], ["Zn", 0.9861, 0.9947, 0.9522], ["N", 0.1682, 0.8172, 0.8074], ["Zn", 0.7058, 0.685, 0.5878], ["Hf", 0.1516, 0.4466, 0.6152], ["O", 0.0231, 0.2168, 0.4993], ["Hf", 0.6282, 0.6147, 0.9201], ["O", 0.954, 0.9052, 0.736], ["Zn", 0.325, 0.1459, 0.5765], ["Zn", 0.1849, 0.2727, 0.4813], ["Zn", 0.7428, 0.3145, 0.8713], ["O", 0.3148, 0.2397, 0.5237], ["Zn", 0.9328, 0.7731, 0.695], ["Hf", 0.1659, 0.4399, 0.9055], ["O", 0.04, 0.7288, 0.4928], ["Zn", 0.0522, 0.2093, 0.5562], ["Zn", 0.5678, 0.8794, 0.8896], ["Zn", 0.2966, 0.0932, 0.7157], ["N", 0.7065, 0.7714, 0.8961], ["Zn", 0.8656, 0.9355, 0.785], ["Zn", 0.0028, 0.8121, 0.6003], ["O", 0.7046, 0.5606, 0.97], ["N", 0.0188, 0.1625, 0.6733], ["N", 0.1586, 0.0929, 0.5814], ["Zn", 0.4322, 0.862, 0.456], ["O", 0.712, 0.5287, 0.7455], ["O", 0.0074, 0.0451, 0.8954], ["Zn", 0.8419, 0.4445, 0.7152], ["Hf", 0.3746, 0.394, 0.6976], ["Zn", 0.6976, 0.3909, 0.7835], ["Zn", 0.804, 0.9596, 0.5518], ["Zn", 0.0726, 0.6768, 0.8301], ["N", 0.7946, 0.22, 0.4481], ["Zn", 0.4612, 0.624, 0.6448], ["O", 0.9533, 0.4677, 0.4343], ["N", 0.2545, 0.4316, 0.9586], ["N", 0.1616, 0.3269, 0.8143], ["Zn", 0.3519, 0.0808, 0.4996], ["O", 0.1232, 0.6239, 0.9855], ["N", 0.9907, 0.8069, 0.954], ["O", 0.7835, 0.0726, 0.5935], ["Zn", 0.5398, 0.5752, 0.7685], ["O", 0.4157, 0.9907, 0.4217], ["Zn", 0.3022, 0.2361, 0.9523], ["O", 0.4515, 0.5032, 0.4354], ["O", 0.2956, 0.922, 0.5001], ["O", 0.3704, 0.8773, 0.9871], ["O", 0.3481, 0.583, 0.8213], ["Zn", 0.685, 0.444, 0.6344], ["Zn", 0.2086, 0.7729, 0.4815], ["Zn", 0.689, 0.1439, 0.4895], ["N", 0.7341, 0.4751, 0.8936], ["Zn", 0.2787, 0.4442, 0.7873], ["O", 0.0827, 0.543, 0.6567], ["O", 0.6789, 0.2164, 0.7779], ["O", 0.7521, 0.5115, 0.5859], ["O", 0.8016, 0.974, 0.9627], ["O", 0.5317, 0.4813, 0.5192], ["O", 0.481, 0.7994, 0.6691], ["O", 0.8719, 0.4695, 0.5125], ["Zn", 0.8507, 0.4217, 0.9311], ["O", 0.2337, 0.2662, 0.8989], ["O", 0.4195, 0.4519, 0.751], ["O", 0.8183, 0.8155, 0.5873], ["Zn", 0.8238, 0.8166, 0.9342], ["Zn", 0.4369, 0.1461, 0.6547], ["N", 0.0131, 0.3335, 0.5954], ["N", 0.9434, 0.3322, 0.7494], ["Zn", 0.3723, 0.742, 0.7122], ["O", 0.6269, 0.6285, 0.4068], ["O", 0.1892, 0.7676, 0.7137], ["N", 0.4539, 0.5567, 0.8975], ["O", 0.8053, 0.378, 0.6655], ["Zn", 0.0618, 0.2029, 0.9112], ["Zn", 0.6403, 0.1647, 0.5839], ["O", 0.4826, 0.015, 0.9062], ["Zn", 0.6166, 0.8859, 0.6811], ["O", 0.6637, 0.2607, 0.536], ["O", 0.92, 0.5924, 0.8126], ["Zn", 0.1445, 0.112, 0.6369], ["Hf", 0.0104, 0.4254, 0.7959], ["O", 0.4613, 0.8061, 0.8461], ["Zn", 0.6797, 0.8562, 0.4836], ["N", 0.2918, 0.2822, 0.433], ["Zn", 0.335, 0.0204, 0.7989], ["O", 0.0165, 0.1718, 0.9661], ["Zn", 0.8593, 0.0871, 0.8614], ["N", 0.4833, 0.2744, 0.9522], ["O", 0.3, 0.7583, 0.4341], ["Hf", 0.3385, 0.6832, 0.8697], ["Zn", 0.9199, 0.0965, 0.4707], ["Zn", 0.1123, 0.1643, 0.7922], ["N", 0.5967, 0.1414, 0.4041], ["O", 0.7833, 0.7809, 0.4375], ["O", 0.9899, 0.969, 0.4362], ["Zn", 0.0108, 0.5562, 0.4818], ["N", 0.1577, 0.6061, 0.8788], ["O", 0.9429, 0.6218, 0.7206], ["Zn", 0.9364, 0.0316, 0.698], ["Zn", 0.4243, 0.3556, 0.6103], ["Zn", 0.927, 0.4625, 0.5672], ["N", 0.2848, 0.0116, 0.6638], ["N", 0.7459, 0.8098, 0.795], ["O", 0.5327, 0.6715, 0.596], ["Zn", 0.0652, 0.2761, 0.7126], ["Zn", 0.1234, 0.7208, 0.5507], ["O", 0.13, 0.5533, 0.7704], ["O", 0.1676, 0.4575, 0.485], ["O", 0.223, 0.8462, 0.8897], ["Zn", 0.9216, 0.8411, 0.4701], ["Zn", 0.4907, 0.4556, 0.8502], ["Zn", 0.0805, 0.735, 0.911], ["Zn", 0.1539, 0.8915, 0.6711], ["O", 0.9714, 0.8095, 0.8639], ["Zn", 0.1858, 0.9266, 0.568], ["N", 0.4773, 0.1866, 0.6022], ["Zn", 0.4436, 0.5847, 0.5576], ["Zn", 0.4556, 0.2072, 0.4353], ["O", 0.2749, 0.3383, 0.645], ["Zn", 0.834, 0.9582, 0.6323], ["O", 0.7536, 0.97, 0.6829], ["O", 0.2484, 0.061, 0.9569], ["O", 0.0021, 0.373, 0.906], ["N", 0.2082, 0.0539, 0.7603], ["O", 0.5218, 0.7244, 0.9562], ["Zn", 0.8135, 0.6639, 0.7676], ["Zn", 0.8918, 0.3436, 0.4726], ["Zn", 0.2906, 0.2414, 0.8453], ["O", 0.3663, 0.9028, 0.5788], ["Zn", 0.3837, 0.9061, 0.6317], ["O", 0.5092, 0.0305, 0.7918], ["Zn", 0.2302, 0.4974, 0.5331], ["O", 0.3208, 0.4722, 0.5813], ["Zn", 0.4289, 0.437, 0.9376], ["Hf", 0.1016, 0.9388, 0.8498], ["O", 0.5163, 0.4501, 0.6518], ["Zn", 0.8629, 0.2015, 0.7841], ["Zn", 0.5773, 0.1601, 0.9166], ["N", 0.8021, 0.9742, 0.4979], ["Zn", 0.7976, 0.7878, 0.8482], ["O", 0.1975, 0.3989, 0.7152], ["Zn", 0.927, 0.2776, 0.6414], ["Zn", 0.4212, 0.8201, 0.5347], ["O", 0.4603, 0.2849, 0.8397], ["Zn", 0.5697, 0.8513, 0.799], ["N", 0.8687, 0.3771, 0.9837], ["N", 0.1519, 0.5885, 0.4081], ["Zn", 0.7051, 0.4366, 0.5344], ["N", 0.6991, 0.1473, 0.8738], ["O", 0.5099, 0.1505, 0.4857], ["N", 0.9567, 0.064, 0.8129], ["O", 0.1277, 0.1233, 0.4016], ["Hf", 0.1329, 0.5811, 0.7114], ["Zn", 0.5423, 0.1612, 0.748], ["O", 0.6315, 0.124, 0.9867], ["Zn", 0.124, 0.8933, 0.7572], ["Zn", 0.2661, 0.4681, 0.4355], ["Zn", 0.3146, 0.7382, 0.791], ["Zn", 0.7848, 0.5357, 0.8441], ["N", 0.438, 0.2078, 0.7066], ["N", 0.9866, 0.87, 0.6522], ["O", 0.6202, 0.516, 0.8166]]}, "definitions": "The barrier for holes is the channel's valence edge less the insulator's, and that for electrons is the insulator's conduction edge less the channel's. By our own rule, the glass's valence edge passes over one filled level for every 20 anions, which in oxides usually puts it 0.2 to 0.7 eV under the highest, and with nitrogen can put it further. Its conduction edge passes over up to as many empty levels that are spread over fewer than ten atoms.", "notes_on_the_results": {"why_null": "Most of this design's stacks have no gap, so charge can cross their interfaces and pin the line-up. The mean barriers are left null, as are those of each stack with no gap."}, "run_times": ["r²SCAN and HSE06 on the channel's crystal in our DFT code (8 atoms): 26 s on 16 vCPUs (Intel Xeon).", "melt, quench and vibrations of the glass with PET-MAD, 6 runs (137 atoms): 4,224 to 4,928 s each on 4 vCPUs (AMD EPYC).", "r²SCAN relaxation of the glass in our DFT code, 6 runs (137 atoms): 368 to 1,154 s each on 16 vCPUs (AMD EPYC, Intel Xeon).", "levels of the glass in our DFT code, once with HSE06 and twice with dielectric-dependent PBE0, 6 runs (137 atoms): 830 to 1,463 s each on 16 vCPUs (AMD EPYC, Intel Xeon).", "melt and quench of the insulator on the channel with PET-MAD, 10 runs (260 atoms): 600 to 1,435 s each on 16 vCPUs (AMD EPYC, Intel Xeon).", "r²SCAN relaxation of the stack in our DFT code, 10 runs (260 atoms): 284 to 438 s each on 16 vCPUs (AMD EPYC, Intel Xeon)."]}